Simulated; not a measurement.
{"formula": "Ca2Zn2Sn", "space_group": "Immm", "property": "Mössbauer parameters", "of": {"nucleus": "119Sn"}, "method": {"name": "r²SCAN", "program": "dft", "known_error": "In our tests its isomer shifts missed 27 measured ones by 0.12 mm/s on average, and its splittings were typically a quarter off, and too large for tin(II)."}, "notes": ["The parameters are for atoms at rest. Velocities are for the γ ray of 23.87 keV. The splitting has the sign of eQVzz, for the excited level's tabulated quadrupole moment Q of −132 mb (Stone, IAEA, INDC(NDS)-0833, 2021).", "The isomer shift is against CaSnO₃ or SnO₂, from the density at the nucleus by a straight line that is fitted to the measured shifts of 27 sites. How well it ranks similar crystals hasn't been tested.", "Spin–orbit coupling is left out, which can move the gradients at and beside Sn. In our tests it moved some heavy elements' by next to nothing, and Bi's in Bi₂Se₃ by over half."], "caution": "The crystal's structure or ground state is in some doubt; see the notes after the results.", "values": {"sites": {"Sn": {"isomer_shift_mm_per_s": 1.74, "quadrupole_splitting_mm_per_s": 0.22, "Vzz_1e21_V_per_m2": -2.59, "asymmetry": 0.11, "Vzz_axis": "along c"}}}, "structure": {"cell": {"a": 4.412, "b": 5.78, "c": 9.425}, "sites": [["Ca", "4i", 0, 0, 0.2911], ["Zn", "4g", 0, 0.291, 0], ["Sn", "2b", 0, 0.5, 0.5]], "relaxed_in": "r²SCAN", "starting_structure": "a calculated one from the Alexandria database"}, "ground_state": {"method": "r²SCAN", "program": "dft", "energy_above_hull_meV_per_atom": 90, "magnetic_order": "none"}, "notes_on_the_results": {"notes": ["At Sn, a coarser mesh of k-points changes the quadrupole splitting by 0.02 mm/s.", "By Löwdin's projections, Sn's valence shell holds 1.55 s and 3.79 p electrons, of which the p orbital along the axis of Vzz holds 1.28 electrons, and the two across it 1.26 each on average. These counts move charge from anions to cations, so they compare only between sites with like neighbours, and to about 0.03 electron. In our tests an imbalance of under 0.2 electron followed the gradient poorly. In a few test crystals an s electron was worth about +3.6 mm/s of shift, and a p electron −0.4.", "The remaining notes are on the crystal's structure and ground state.", "Another structure of this formula, one from Alexandria in space group Cmmm, lies 25 meV per atom below the crystal."]}, "run_times": {"this_property": ["r²SCAN single point with electric field gradients (5 atoms, 3,645 k-points): 14 s on 16 vCPUs (Intel Xeon).", "r²SCAN single point with electric field gradients (5 atoms, 1,944 k-points): 25 s on 4 vCPUs (Intel Xeon).", "r²SCAN single point (5 atoms, 784 k-points): 22 s on 4 vCPUs (Intel Xeon).", "Together these used 6.9 vCPU-minutes."]}}